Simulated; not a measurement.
{"formula": "Ca3Sc2Ge3O12", "space_group": "Ia-3d", "property": "band gap", "method": {"name": "HSE06, without phonons or spin–orbit coupling, but for the values that name the coupling", "program": "dft", "known_error": "In our tests on crystals other than halides to which it gave 4 to 6 eV, HSE06 missed 14 measured band gaps by 0.4 eV on average, nearly always too narrow, and 28 edges of absorption by as much, either way."}, "structure": {"cell": {"a": 12.511}, "sites": [["Ca", "24c", 0.125, 0, 0.25], ["Sc", "16a", 0, 0, 0], ["Ge", "24d", 0.375, 0, 0.25], ["O", "96h", 0.0349, 0.0528, 0.6552]], "relaxed_in": "r²SCAN", "starting_structure": "a measured one from the Crystallography Open Database"}, "values": {"band_gap_eV": 5.5, "gap_type": "indirect", "valence_top_at": "H", "conduction_bottom_at": "Γ", "least_direct_gap_eV": 5.54, "least_direct_gap_at": "Γ", "band_gap_with_spin_orbit_eV": 5.5}, "ground_state": {"method": "r²SCAN", "program": "dft", "energy_above_hull_meV_per_atom": 0, "band_gap_eV": 4.3, "magnetic_order": "none"}, "notes_on_the_results": {"notes": ["Spin–orbit coupling doesn't change the gap in r²SCAN on this structure, and so is taken not to change HSE06's."]}, "run_times": {"this_property": ["HSE06 single point (80 atoms, 2×2×2 k-mesh): 36 s on 32 vCPUs (AMD EPYC).", "r²SCAN+SOC single point with band energies (80 atoms, 3×3×3 k-mesh, with a search for the band edges over many further k-points): 85 s on 16 vCPUs (AMD EPYC).", "Together these used 42 vCPU-minutes.", "Of these, the runs added for a study of the band edges with spin–orbit coupling (methods run: r²SCAN+SOC) used 23 vCPU-minutes.", "A calculation may also rest on runs that weren't added for it."]}}